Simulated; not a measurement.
{"formula": "Ba2Sc2O5", "space_group": "Pbam", "property": "surface energy and band edges", "of": {"face": "(1 0 0)", "termination": "O, with BaSc at 0.43 Å and O at 1.71 Å beneath it as cut"}, "method": {"name": "r²SCAN on a slab, with HSE06 for the band edges that are marked so", "program": "dft", "known_error": "In our tests on ten faces, ionisation energies were on average 0.4 eV off in HSE06 and 0.8 in r²SCAN, and up to 1.1 and 1.7 too low (MgO), and seven faces' affinities 0.3 and 0.4 eV off on average, and up to 0.9 and 1.2; the surface energy is untested."}, "notes": ["The band edges are the crystal's own, and leave out the face's states in the gap.", "The cut isn't flat, but goes round some atoms.", "The cut breaks 21.2 Ba–O (2.75 to 3.26 Å) and 4.2 Sc–O (2.13 Å) bonds per nm², for the two new faces together.", "The slab is bare and stoichiometric. A learned potential (PET-OMat) chose its cut and starting positions, from which r²SCAN relaxed it, with its middle held. A reconstruction may have been missed.", "The remaining notes are on the crystal's structure and ground state.", "The gap in r²SCAN is typically 20 to 30% too narrow, by our tests."], "structure": {"cell": {"a": 5.967, "b": 11.808, "c": 3.996}, "sites": [["Ba", "4g", 0.2344, 0.1264, 0], ["Sc", "4h", 0.2364, 0.8674, 0.5], ["O", "2b", 0, 0, 0.5], ["O", "4g", 0.1928, 0.4013, 0], ["O", "4h", 0.0202, 0.742, 0.5]], "relaxed_in": "r²SCAN", "starting_structure": "a calculated one from the Materials Project", "slab": {"atoms": 54, "thickness_A": 17.9, "surface_cell": {"a": 4.0, "b": 11.81, "gamma": 90.0}}}, "values": {"surface_energy_J_per_m2": 0.95, "ionisation_energy_eV": 4.18, "electron_affinity_eV": 1.04, "ionisation_energy_hse06_eV": 4.81, "electron_affinity_hse06_eV": 0.64, "gap_at_face_eV": 2.98, "filled_surface_states_above_valence_top_eV": 0.16, "tensile_surface_stress_averaged_over_directions_N_per_m": 0.8, "outer_atoms_move_out_from_slab_middle_A": {"O": 0.04}}, "ground_state": {"method": "r²SCAN", "program": "dft", "energy_above_hull_meV_per_atom": 18, "magnetic_order": "none"}, "run_times": {"this_property": ["The learned potential PET-OMat, first guess at the structure, which DFT may not use (18 atoms): 12 s on 4 vCPUs (AMD EPYC).", "The learned potential PET-OMat, screening and relaxations of candidate slabs, 3 runs (at most 128 atoms): from 54 s (1 face) to 4.6 min (12 faces) on 16 vCPUs, summing to 6.5 min.", "r²SCAN relaxation in a fixed cell (18 atoms, 15 k-points, cell with vacuum, 6 steps): 30 s on 4 vCPUs (AMD EPYC).", "r²SCAN relaxation in a fixed cell, 5 runs (cell with vacuum): from 28 s (36 atoms, 10 k-points, 5 steps) to 51 s (54 atoms, 10 k-points, 6 steps) on 16 vCPUs (AMD EPYC), summing to 3.4 min.", "r²SCAN single point, 8 runs: from 13 s (18 atoms, 72 k-points) to 93 s (36 atoms, 12 k-points, cell with vacuum) on 4 vCPUs (AMD EPYC), summing to 4.6 min.", "r²SCAN single point, 4 runs (cell with vacuum): from 20 s (36 atoms, 12 k-points) to 44 s (54 atoms, 12 k-points) on 16 vCPUs (AMD EPYC), summing to 2.2 min.", "r²SCAN single point with band energies, 3 runs (cell with vacuum): from 54 s to 91 s (both of those: 54 atoms, 12 k-points, bands at 21 k-points) on 16 vCPUs (AMD EPYC), summing to 3.6 min.", "r²SCAN single point with band energies, 2 runs (18 atoms, 30 k-points, bands at 1 k-point): 9 s each on 4 vCPUs (AMD EPYC).", "HSE06 single point with band energies (18 atoms, 30 k-points, bands at 3 k-points): 27 s on 16 vCPUs (AMD EPYC).", "HSE06 single point, 3 runs (cell with vacuum): from 2.4 min (18 atoms, 12 k-points) to 13 min (36 atoms, 8 k-points) on 16 vCPUs (AMD EPYC), summing to 21 min.", "Together these used 10 vCPU-hours.", "These runs were for 3 cuts of its faces together."]}}